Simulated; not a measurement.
{"formula": "SiO2", "space_group": "C2/c", "property": "Seebeck coefficient against doping and temperature", "of": {"carriers": "holes"}, "method": {"name": "Boltzmann equation at a constant relaxation time, on HSE06's bands with spin–orbit coupling, as our own script fitted them to its levels and r²SCAN's", "program": "The DFT code and BoltzTraP2 26.3.1"}, "notes": ["BoltzTraP2 interpolated the bands from 160 k-points that symmetry leaves distinct, and misses further points near the edges by about 3 meV.", "Each mass is that of one parabolic band with as many holes and the same conductivity or Seebeck coefficient.", "The values without an axis are for grains of all orientations side by side. In so low a symmetry the axes are the conductivity's principal ones, which are found anew at each doping and temperature.", "While one sign of carrier conducts, the coefficient depends on how the relaxation time changes with energy, and not on its length. The second set of values has scattering in proportion to the density of states, which in doped crystals missed measurements by more, nearly always falling short, and sometimes had the wrong sign.", "Doping only moves the Fermi level in the static crystal's bands, which is crude at 10²¹ per cm³. Phonon drag and polarons are left out, and whether the crystal can be so doped or so heated isn't calculated.", "The remaining notes are on the crystal's structure and ground state.", "The gap in r²SCAN is typically 20 to 30% too narrow, by our tests."], "caution": "Some of these results are doubtful; see the notes after them.", "values": {"net_doping_per_cm3": [1e+18, 1e+19, 1e+20, 1e+21], "seebeck_coefficient_microvolt_per_K": {"300 K": [760, 562, 366, 188], "600 K": [848, 649, 451, 256], "900 K": [881, 683, 484, 286]}, "seebeck_coefficient_with_scattering_by_density_of_states_microvolt_per_K": {"300 K": [669, 471, 276, 106], "600 K": [799, 600, 403, 217], "900 K": [862, 663, 466, 272]}, "seebeck_coefficient_by_axis_microvolt_per_K": {"best conducting": {"300 K": [754, 556, 360, 185], "600 K": [849, 651, 453, 258], "900 K": [883, 684, 486, 288]}, "second": {"300 K": [764, 565, 370, 191], "600 K": [850, 651, 453, 258], "900 K": [885, 686, 488, 290]}, "third": {"300 K": [773, 575, 378, 193], "600 K": [842, 643, 445, 248], "900 K": [873, 674, 476, 278]}}, "conductivity_over_relaxation_time_1e18_per_ohm_m_s": {"300 K": [0.005, 0.05, 0.49, 4.3], "600 K": [0.0033, 0.033, 0.33, 3.1], "900 K": [0.0027, 0.027, 0.27, 2.6]}, "conductivity_over_relaxation_time_by_axis_1e18_per_ohm_m_s": {"best conducting": {"300 K": [0.0083, 0.083, 0.81, 6.9], "600 K": [0.0054, 0.054, 0.54, 5.1], "900 K": [0.0045, 0.045, 0.44, 4.3]}, "second": {"300 K": [0.0035, 0.035, 0.34, 3.0], "600 K": [0.0024, 0.024, 0.23, 2.2], "900 K": [0.0019, 0.019, 0.19, 1.9]}, "third": {"300 K": [0.0033, 0.033, 0.32, 3.0], "600 K": [0.0022, 0.022, 0.22, 2.1], "900 K": [0.0017, 0.017, 0.17, 1.7]}}, "fermi_level_below_the_valence_band_top_eV": {"300 K": [-0.16, -0.1, -0.04, 0.02], "600 K": [-0.4, -0.28, -0.16, -0.03], "900 K": [-0.64, -0.47, -0.29, -0.1]}, "conductivity_mass_in_electron_masses": {"300 K": [5.6, 5.6, 5.7, 6.6], "600 K": [8.5, 8.5, 8.5, 8.9], "900 K": [10, 10, 10, 11]}, "seebeck_mass_in_electron_masses": {"300 K": [7.9, 7.9, 8.0, 8.7], "600 K": [7.8, 7.8, 7.8, 7.7], "900 K": [6.7, 6.7, 6.7, 6.6]}, "highest_power_factor_over_relaxation_time_1e10_W_per_m_K2_s": {"300 K": 15, "600 K": 21, "900 K": 21}, "doping_at_that_power_factor_per_cm3": {"300 K": 1e+21, "600 K": 1e+21, "900 K": 1e+21}, "seebeck_coefficient_at_that_power_factor_microvolt_per_K": {"300 K": 188, "600 K": 256, "900 K": 286}, "gap_of_these_bands_eV": 7.77}, "structure": {"cell": {"a": 13.786, "b": 4.867, "c": 8.708, "beta": 128.84}, "sites": [["Si", "4e", 0, 0.0317, 0.25], ["Si", "8f", 0.1666, 0.2518, 0.1533], ["O", "8f", 0.0638, 0.2249, 0.1853], ["O", "8f", 0.1059, 0.1607, 0.9315], ["O", "8f", 0.2121, 0.4331, 0.6867]], "relaxed_in": "r²SCAN", "starting_structure": "a measured one from the Crystallography Open Database"}, "ground_state": {"method": "r²SCAN", "program": "dft", "energy_above_hull_meV_per_atom": 0, "magnetic_order": "none"}, "notes_on_the_results": {"notes": ["The holes are so heavy that they may hop rather than move in bands, which the calculation assumes.", "The bands are r²SCAN's, corrected by a fit to HSE06's own levels at 41 k-points. Near the edges the fit misses a point that is left out of it by about 1 meV, on average.", "The bands have a gap of 7.77 eV, against a gap of 6.60 eV in r²SCAN with spin–orbit coupling.", "Within 0.3 eV of their top, the valence bands have maxima at a point near k = (1, 0.36, 0) (2 valleys), at the zone-boundary point k = (1, 0, 0) (one valley, 0.15 eV lower), at the zone-boundary point k = (1, 0, 0) (one valley, 0.23 eV lower) and at a point near k = (0.12, 0.5, 0.25) (4 valleys, 0.27 eV lower). Here k is in the reciprocal axes of the conventional cell. Valleys with a barrier of under 15 meV between them count as one.", "The highest power factor is sought among the dopings of 10¹⁷ to 10²¹ per cm³ that give the coefficient the carriers' own sign, and leave the Fermi level within 0.5 eV of the gap. At 300, 600 and 900 K it is still rising at one of those limits."], "on_the_method": {"known_error": "In our only tests with gaps over 1 eV in r²SCAN, on three oxides and TiCoSb, whose gaps reach 2.2 eV, it fell short of all 14 measured coefficients, typically by a third."}}, "run_times": {"this_property": ["r²SCAN+SOC single point with band energies, 4 runs (18 atoms, 45 k-points): from 10 s (bands at 14 k-points) to 39 s (bands at 57 k-points) on 16 vCPUs, summing to 96 s.", "Gaussian-process model of a hybrid's correction to the bands, 3 runs: 2 s each on 4 vCPUs (Intel Xeon), summing to 6 s.", "HSE06+SOC single point with band energies, 2 runs (18 atoms, 24 k-points, light settings): 1.7 min (bands at 12 k-points) and 1.9 min (bands at 18 k-points) on 16 vCPUs (AMD EPYC).", "BoltzTraP2, band interpolation and Boltzmann transport (18 atoms, 10 bands, 160 irreducible k-points): 6 s on 4 vCPUs (AMD EPYC).", "BoltzTraP2, band interpolation and search for valleys (18 atoms, 10 bands, 160 irreducible k-points): 4 s on 4 vCPUs (AMD EPYC).", "Together these used 83 vCPU-minutes."]}}